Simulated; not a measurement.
{"formula": "FeNiPd4", "space_group": "C2/m", "property": "magnetic ground state among collinear orders", "method": {"name": "r²SCAN", "program": "dft", "known_error": "On metals of V to Ni other than oxides and halides in our tests, it told rightly whether a magnet has a net moment or is an antiferromagnet in 82 of 96, made strong magnets' net moments 14% too large on average, and gave moments to 13 of 22 that have no magnetic order. Its competing phases and elements may have used any of our builds. Put on one zero, their energies agreed within 0.13 meV per atom in nine of ten, but about one magnetic run in fifty ended in another state."}, "notes": ["The moments are spins alone, and a site's is that within a sphere whose radius is about 0.4 of its atom's shortest bond.", "A label such as Pd1 counts that element's sites, in the structure's order.", "Moments that are too large can reverse the polarisation's sign, as they do in iron.", "r²SCAN puts the magnetic metals Cr, Fe and Co too low in energy beside many of their compounds, so one that has been made can seem unstable, most of all where that element is among its competing phases.", "In our tests r²SCAN made most magnetic metals' net moments too large, a few by over half. A weak moment can be several times too large, and even a large one may not be real."], "caution": "Some of these results are doubtful; see the notes after them.", "structure": {"cell": {"a": 13.727, "b": 2.728, "c": 4.759, "beta": 109.88}, "sites": [["Fe", "2a", 0, 0, 0], ["Ni", "2d", 0, 0.5, 0.5], ["Pd", "4i", 0.1591, 0, 0.8276], ["Pd", "4i", 0.3411, 0, 0.6712]], "relaxed_in": "r²SCAN", "starting_structure": "a calculated one from the Alexandria database"}, "values": {"magnetic_order": "ferromagnetic", "kind_of_order_is_decided_in_this_method": false, "net_moment_μB_per_formula_unit": 5.44, "magnetisation_T": 0.76, "site_moments_μB": {"Fe": 3.4, "Ni": 1.02, "Pd1": 0.3, "Pd2": 0.31}, "spin_polarisation_at_fermi_level_percent": -68, "list_of_orders": [{"order": "parallel spins", "energy_meV_per_magnetic_atom": 0}, {"order": "spins opposed in none of the Fe–Fe pairs at 2.73 Å, none at 4.76 Å and all at 7.00 Å", "energy_meV_per_magnetic_atom": 2.6}, {"order": "spins opposed in none of the Fe–Fe pairs at 2.73 Å, half at 4.76 Å and none at 7.00 Å", "energy_meV_per_magnetic_atom": 37}, {"order": "spins opposed in none of the Fe–Fe pairs at 2.73 Å, all at 4.76 Å and none at 7.00 Å", "energy_meV_per_magnetic_atom": 73}, {"order": "spins opposed in all of the Fe–Fe pairs at 2.73 Å, none at 4.76 Å and half at 7.00 Å", "energy_meV_per_magnetic_atom": 144}]}, "ground_state": {"method": "r²SCAN", "program": "dft", "energy_above_hull_meV_per_atom": 60}, "notes_on_the_results": {"notes": ["By their coarse meshes of k-points, the list's energies can be several meV off.", "The polarisation is averaged over about 0.1 eV, and is negative since it favours the minority spin.", "The crystal lies 60 meV per atom above another structure of this formula, one built by analogy with a form of NiPd₄Al, in space group Cmmm.", "The magnetic order is undecided, since the lowest states are too close to rank with confidence. One of them has opposed spins and no net moment, and the values are for another.", "This is the lowest state found from 11 collinear starts. The list's distances and energies, per Fe or Ni atom, are from rougher runs with fewer k-points, on the structure relaxed from parallel spins. With the two compared states relaxed and with the full k-points, the best other state lies 2.8 meV per Fe or Ni atom higher. The list leaves out further states, from +74 up."]}}